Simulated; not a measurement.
{"material": "amorphous SiO₂/largely crystalline HfO₂ with an oxide layer of 50% Hg and 50% Ta", "family": "dipole layers between amorphous silica and largely crystalline hafnia", "design": {"dopant": "Hg", "codopant": "Ta", "share": 50}, "added_cations_1e14_per_cm2": {"Hg": 3.63, "Ta": 3.63}, "method": "Learned potentials made this structure. NEP89 quenched the two films, and PET-MAD relaxed them, and then, with every mass set to 25 u, melted the middle of the stack at 5000 K, held it at 3200 K for 4.5 ps, cooled it to 1400 K in 9 ps and then to 100 K, and relaxed it. r²SCAN at 500 eV (PAW, Γ point, dipole correction) then relaxed it for up to 12 steps, towards 0.12 eV/Å. Atoms tagged 0 stayed where the potentials put them, and those tagged 2 moved as one body. The undoped stacks' and crystalline oxides' values were calculated beforehand in the DFT code, with the same PAW files. A threshold shift is the vacuum step of a blank, which is the same stack with a layer of HfO₂, less this stack's.", "check_against_measurements": "This method missed its check: for six elements, differences between mean shifts were 0.32 V off, where 0.25 was allowed and predicting no change gives 0.44. That supports a large change's direction, and not its size. The other quantities are unchecked. No measured shift was compared for Hg.", "limits": "There is no silicon channel, gate metal or fixed charge, and the layer was put at the interface by hand. The potentials have no explicit long-range electrostatics. PET-MAD's energies favour large dipoles more than r²SCAN's do, so it probably exaggerates differences between layers. The slab's free faces can set its gap. The melt's height is fixed by an assumed volume for each oxide, which the added thickness mostly repeats.", "note": "This is one small glass. Its step scatters from glass to glass by 0.6 to 1.2 V, depending on the layer, so only the mean of many is a prediction. A state's shares are as the DFT code divides it among the atoms, and another division would give other shares.", "zero_of_the_shifts": "The blank only adds HfO₂ to HfO₂, which should shift nothing, yet its vacuum step lies 0.26 ± 0.05 V from that of the stack with no layer, for an unknown cause. So the zero of these shifts is unsure by about that much, and those from the blank were mostly more negative than the measured ones.", "r2SCAN": {"vacuum_step_hafnia_less_silica_eV": -1.516, "slab_gap_eV": 1.526, "highest_filled_state_shares": {"O": 0.95, "Si": 0.0, "Hf": 0.05, "Hg": 0.0, "Ta": 0.0}, "lowest_empty_state_shares": {"O": 0.91, "Si": 0.0, "Hf": 0.07, "Hg": 0.0, "Ta": 0.02}, "threshold_shift_V": -0.077, "largest_force_left_eV_per_angstrom": 0.769, "dopants": {"Hg": {"effective_coordination_number": 2.11, "oxygen_bond_angstrom": 2.176, "share_of_its_oxygens_on_Si": 0.33, "share_of_its_oxygens_on_Hf": 0.56}, "Ta": {"effective_coordination_number": 4.86, "oxygen_bond_angstrom": 1.932, "share_of_its_oxygens_on_Si": 0.05, "share_of_its_oxygens_on_Hf": 0.79}}, "Si_O_Si_bridges": 46, "oxygens_on_one_Si": 4, "O_O_bonds": 1}, "structure_from_the_learned_potentials": {"cell_angstrom": [10.5, 10.5, 30.0], "elements": "O O O Si O O Si O O Si Si Si O O Si Si O Si O Si O Si Si Si O O Si O Si O O O Si Si O O Si O O Si O O Si O O O O O O O O O O Si O Si Si O O Si O O O O O O O O Si O O O O O O O Hf Hf Hf Hf Hf Hf O Hf O Hf O O O O Hf O Hf O O O Hf O O Hf O O O O O O Hf Hf O O O O Hf Hf O O O O O O O O O O Hf O O O O O Hf Hf Hf Hf O Hf O Hf O O O O O Hf O Hg O O Hg O O O Ta Ta O Ta O Ta O O O O Hg O O Hg", "tags": "1001000010000011101111011111001000101000010000101111001100011000011101012112222121111112122211222211221111112121212121112122212122112222121212211111111111111111111111", "positions_angstrom": [[1.663, 9.758, 12.685], [1.394, 6.51, 7.712], [8.62, 4.161, 5.455], [0.474, 6.494, 11.261], [8.257, 10.079, 8.994], [5.277, 7.773, 5.926], [3.845, 8.242, 6.494], [9.301, 0.424, 6.893], [5.014, 8.338, 10.414], [4.896, 7.31, 9.205], [1.675, 0.043, 9.08], [8.517, 4.153, 8.582], [9.757, 8.275, 7.626], [2.667, 0.768, 8.043], [8.293, 10.213, 10.673], [7.033, 2.432, 11.354], [5.641, 2.298, 12.213], [6.628, 7.547, 6.78], [4.379, 5.971, 10.007], [2.904, 10.47, 12.0], [4.074, 1.947, 10.134], [7.033, 6.816, 13.524], [4.367, 3.67, 6.497], [5.6, 8.886, 11.814], [9.693, 9.726, 11.386], [10.061, 5.231, 11.743], [8.47, 5.022, 11.493], [0.293, 7.605, 12.435], [2.022, 5.938, 6.329], [6.277, 7.185, 8.347], [7.03, 9.474, 11.344], [3.202, 4.806, 6.363], [3.911, 0.792, 7.032], [8.727, 9.536, 7.544], [6.487, 2.741, 9.831], [3.847, 7.892, 8.098], [0.126, 9.227, 12.659], [3.892, 2.138, 6.074], [4.679, 3.568, 8.087], [0.535, 7.675, 8.432], [0.061, 2.708, 6.623], [7.883, 3.624, 12.038], [7.195, 4.681, 6.125], [7.486, 8.92, 6.712], [1.434, 8.998, 8.676], [0.747, 5.16, 5.612], [10.149, 9.621, 14.141], [3.81, 9.864, 6.252], [10.476, 7.113, 9.848], [8.076, 1.237, 11.152], [5.907, 7.888, 13.043], [3.087, 1.538, 12.487], [7.202, 4.192, 7.663], [10.064, 4.243, 6.274], [7.683, 6.263, 12.129], [3.503, 5.6, 11.361], [5.148, 2.332, 9.015], [7.341, 6.294, 6.064], [0.371, 0.977, 8.879], [4.121, 2.475, 11.649], [2.411, 0.005, 10.477], [2.702, 7.331, 5.74], [9.688, 4.899, 7.726], [8.979, 2.593, 8.699], [5.714, 4.137, 5.647], [1.968, 5.978, 11.003], [3.587, 3.975, 11.563], [8.256, 4.996, 9.9], [9.943, 1.676, 7.748], [3.87, 6.162, 12.816], [5.21, 1.019, 8.028], [4.373, 9.853, 12.282], [9.916, 0.897, 24.545], [1.906, 10.385, 17.71], [8.174, 1.883, 19.717], [1.167, 3.291, 22.53], [2.92, 4.708, 23.011], [1.167, 2.045, 24.117], [8.173, 7.29, 24.12], [1.372, 6.945, 20.67], [6.419, 4.709, 23.01], [8.776, 5.179, 19.276], [5.933, 6.112, 16.841], [7.577, 7.835, 20.547], [7.104, 0.64, 14.169], [0.448, 10.363, 15.832], [8.381, 9.024, 19.214], [8.178, 8.539, 22.538], [0.999, 6.374, 18.718], [1.169, 5.818, 22.73], [9.92, 9.954, 23.023], [1.17, 8.54, 22.537], [0.101, 3.61, 16.528], [2.412, 5.072, 20.826], [9.923, 8.586, 24.5], [2.918, 8.588, 24.493], [8.168, 2.043, 24.115], [2.917, 3.34, 24.486], [2.99, 10.223, 20.866], [4.539, 8.948, 20.275], [9.918, 3.339, 24.491], [4.668, 0.57, 22.727], [8.076, 1.712, 16.766], [2.378, 10.411, 15.245], [4.688, 3.755, 19.406], [3.151, 7.559, 20.489], [2.772, 3.975, 19.246], [5.561, 5.464, 18.848], [4.67, 5.822, 22.722], [3.613, 5.758, 18.256], [6.416, 3.339, 24.481], [10.281, 1.117, 18.495], [2.916, 9.956, 23.02], [8.383, 0.418, 18.267], [2.923, 6.145, 24.539], [1.902, 4.082, 17.369], [8.171, 0.566, 22.731], [9.844, 3.659, 18.369], [1.606, 2.328, 19.764], [0.41, 1.863, 15.681], [2.918, 0.9, 24.542], [6.397, 9.518, 20.964], [1.166, 0.568, 22.732], [4.666, 3.296, 22.527], [6.418, 9.957, 23.019], [7.093, 5.631, 20.346], [6.42, 6.146, 24.538], [7.156, 4.374, 18.022], [8.174, 3.29, 22.529], [8.171, 5.819, 22.727], [10.048, 8.01, 18.265], [2.108, 6.358, 17.028], [4.667, 2.046, 24.111], [4.671, 7.292, 24.117], [9.919, 6.144, 24.543], [9.92, 4.706, 23.015], [9.492, 6.908, 20.322], [1.17, 7.291, 24.122], [9.855, 4.213, 20.811], [6.421, 8.588, 24.491], [10.239, 0.666, 20.926], [4.669, 8.544, 22.535], [6.416, 0.899, 24.54], [1.425, 0.22, 19.702], [4.694, 0.526, 15.992], [3.569, 4.551, 14.199], [8.096, 7.608, 14.456], [6.531, 5.526, 14.386], [6.5, 8.082, 16.791], [0.846, 7.969, 16.65], [3.471, 7.91, 16.446], [6.898, 10.044, 16.992], [7.006, 4.58, 16.06], [9.934, 2.362, 20.068], [9.558, 9.65, 17.09], [3.473, 9.746, 16.785], [6.021, 3.066, 15.657], [6.563, 1.111, 15.751], [0.765, 8.789, 19.738], [8.804, 4.308, 15.704], [8.8, 6.52, 17.776], [0.846, 5.409, 15.597], [9.835, 6.678, 14.952], [4.378, 9.754, 18.457], [5.797, 7.491, 19.481], [2.983, 2.153, 15.053]]}, "structure_after_r2SCAN": {"cell_angstrom": [10.5, 10.5, 30.0], "elements": "O O O Si O O Si O O Si Si Si O O Si Si O Si O Si O Si Si Si O O Si O Si O O O Si Si O O Si O O Si O O Si O O O O O O O O O O Si O Si Si O O Si O O O O O O O O Si O O O O O O O Hf Hf Hf Hf Hf Hf O Hf O Hf O O O O Hf O Hf O O O Hf O O Hf O O O O O O Hf Hf O O O O Hf Hf O O O O O O O O O O Hf O O O O O Hf Hf Hf Hf O Hf O Hf O O O O O Hf O Hg O O Hg O O O Ta Ta O Ta O Ta O O O O Hg O O Hg", "tags": "1001000010000011101111011111001000101000010000101111001100011000011101012112222121111112122211222211221111112121212121112122212122112222121212211111111111111111111111", "positions_angstrom": [[1.658, 9.796, 12.723], [1.394, 6.51, 7.712], [8.62, 4.161, 5.455], [0.464, 6.611, 11.326], [8.257, 10.079, 8.994], [5.277, 7.773, 5.926], [3.845, 8.242, 6.494], [9.301, 0.424, 6.893], [4.972, 8.334, 10.423], [4.896, 7.31, 9.205], [1.675, 0.043, 9.08], [8.517, 4.153, 8.582], [9.757, 8.275, 7.626], [2.667, 0.768, 8.043], [8.26, 10.274, 10.652], [6.973, 2.53, 11.365], [5.559, 2.502, 12.218], [6.628, 7.547, 6.78], [4.328, 5.967, 9.942], [2.874, 10.535, 12.002], [4.082, 1.934, 10.14], [7.011, 6.989, 13.473], [4.367, 3.67, 6.497], [5.571, 8.956, 11.774], [9.694, 9.881, 11.363], [10.045, 5.337, 11.79], [8.461, 5.094, 11.493], [0.174, 7.746, 12.467], [2.022, 5.938, 6.329], [6.277, 7.185, 8.347], [7.031, 9.458, 11.3], [3.202, 4.806, 6.363], [3.911, 0.792, 7.032], [8.727, 9.536, 7.544], [6.469, 2.801, 9.829], [3.847, 7.892, 8.098], [0.082, 9.38, 12.656], [3.892, 2.138, 6.074], [4.679, 3.568, 8.087], [0.535, 7.675, 8.432], [0.061, 2.708, 6.623], [7.887, 3.685, 12.04], [7.195, 4.681, 6.125], [7.486, 8.92, 6.712], [1.434, 8.998, 8.676], [0.747, 5.16, 5.612], [10.058, 9.895, 14.101], [3.81, 9.864, 6.252], [10.502, 7.135, 9.871], [7.94, 1.265, 11.2], [5.846, 8.022, 13.054], [3.029, 1.605, 12.478], [7.202, 4.192, 7.663], [10.064, 4.243, 6.274], [7.626, 6.319, 12.12], [3.508, 5.624, 11.319], [5.148, 2.332, 9.015], [7.341, 6.294, 6.064], [0.371, 0.977, 8.879], [4.034, 2.553, 11.614], [2.363, 0.026, 10.494], [2.702, 7.331, 5.74], [9.688, 4.899, 7.726], [8.979, 2.593, 8.699], [5.714, 4.137, 5.647], [2.001, 6.188, 11.216], [3.376, 3.998, 11.443], [8.277, 5.018, 9.899], [9.943, 1.676, 7.748], [4.16, 6.077, 12.69], [5.21, 1.019, 8.028], [4.372, 9.963, 12.229], [9.464, 1.35, 24.67], [1.54, 11.025, 17.549], [8.348, 2.416, 20.274], [0.714, 3.743, 22.655], [2.467, 5.16, 23.136], [0.714, 2.498, 24.242], [7.72, 7.742, 24.246], [0.987, 7.34, 20.793], [5.966, 5.161, 23.135], [8.63, 5.702, 19.309], [5.802, 6.565, 16.883], [7.287, 8.323, 20.681], [7.111, 1.02, 14.719], [0.146, 10.695, 15.84], [8.23, 9.578, 19.527], [7.726, 8.992, 22.663], [0.675, 6.8, 18.821], [0.716, 6.271, 22.855], [9.467, 10.406, 23.148], [0.718, 8.992, 22.662], [0.02, 4.003, 16.689], [2.033, 5.453, 20.954], [9.47, 9.039, 24.625], [2.466, 9.04, 24.618], [7.716, 2.495, 24.24], [2.464, 3.793, 24.611], [2.683, 10.615, 21.139], [4.157, 9.303, 20.444], [9.465, 3.791, 24.616], [4.215, 1.022, 22.852], [7.772, 2.242, 17.309], [2.136, 10.718, 15.226], [4.603, 4.321, 19.609], [2.802, 7.924, 20.735], [2.69, 4.494, 19.383], [5.415, 5.994, 18.912], [4.217, 6.275, 22.847], [3.412, 6.268, 18.425], [5.963, 3.792, 24.606], [10.176, 1.318, 19.257], [2.464, 10.409, 23.145], [8.206, 0.96, 18.708], [2.47, 6.598, 24.664], [1.801, 4.525, 17.524], [7.718, 1.018, 22.856], [9.839, 4.022, 18.642], [1.588, 2.78, 19.917], [0.117, 2.234, 15.88], [2.465, 1.352, 24.667], [5.998, 9.969, 21.093], [0.713, 1.02, 22.858], [4.213, 3.748, 22.652], [5.965, 10.409, 23.144], [6.95, 6.224, 20.36], [5.967, 6.598, 24.663], [7.049, 4.882, 18.185], [7.721, 3.743, 22.654], [7.718, 6.271, 22.852], [9.831, 8.6, 18.386], [1.883, 6.827, 17.182], [4.214, 2.498, 24.236], [4.219, 7.744, 24.242], [9.466, 6.596, 24.668], [9.467, 5.158, 23.14], [9.276, 7.452, 20.459], [0.717, 7.743, 24.247], [9.598, 4.859, 20.999], [5.968, 9.04, 24.616], [10.509, 1.124, 21.358], [4.217, 8.997, 22.66], [5.963, 1.352, 24.665], [1.57, 0.594, 19.582], [4.529, 0.807, 16.242], [3.61, 4.672, 14.121], [8.084, 7.878, 14.292], [6.556, 5.783, 14.473], [6.328, 8.568, 17.014], [0.606, 8.522, 16.766], [3.256, 8.33, 16.604], [6.644, 10.511, 17.503], [6.883, 4.992, 16.197], [10.078, 3.059, 20.412], [9.327, 10.32, 17.327], [3.128, 10.174, 16.793], [5.842, 3.48, 15.93], [6.365, 1.541, 16.179], [0.67, 9.284, 19.76], [8.709, 4.686, 15.997], [8.564, 7.121, 17.895], [0.727, 5.833, 15.762], [9.733, 6.956, 14.934], [3.547, 10.264, 18.746], [5.5, 8.005, 19.553], [2.657, 2.463, 15.004]]}, "run_times": ["melt and quench of 2 cells with the learned potential PET-MAD, 64 runs (166 atoms): 2,967 to 5,848 s each on 4 vCPUs (AMD EPYC, Intel Xeon).", "r²SCAN relaxation, 120 runs (166 atoms): 178 to 1,209 s each on 16 vCPUs (AMD EPYC, Intel Xeon).", "HSE06 single point, 3 runs (166 atoms): 631 to 930 s each on 16 vCPUs (AMD EPYC, Intel Xeon)."]}